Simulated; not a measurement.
{"formula": "Sr5BiNi2O10", "space_group": "I4/mmm", "property": "surface energy and work function", "of": {"face": "(1 0 1)", "terminations": ["Sr, with O at 0.11 Å beneath it as cut", "Ni, with SrO at 0.53 Å beneath it as cut"]}, "method": {"name": "r²SCAN on a slab", "program": "dft", "known_error": "In our r²SCAN tests on four faces of Fe and Ni, work functions were 0.25 to 1.0 eV too low, and Fe's mean surface energy matched measurement; other magnets' are untested."}, "notes": ["The slab was started in the crystal's magnetic order, and no other was tried at the face.", "The surface stress is rough: in our test on one face of a metal, it went from 0.8 to 1.9 N/m with the mesh and the thickness.", "The moments are sizes, for each element's outermost atoms, however deep those lie. Each is within a sphere whose radius is about 0.4 of its atom's shortest bond, so a change in that bond at the face changes the value by that alone.", "The cut breaks 18.6 Sr–O (2.55 to 2.69 Å), 6.2 Ni–O (1.88 to 2.13 Å) and 2.1 Bi–O (2.66 Å) bonds per nm², for the two new faces together.", "The slab's two sides differ, so its energy and stress are their means, and any pair of numbers is in the order of the terminations.", "The slab's atoms weren't shaken in DFT, so any distortion that orders the orbitals at the face may have been missed. In our tests with a U on six faces whose ions have a choice of orbitals, shaking lowered two surface energies, by 12 and 23%.", "The slab is bare and stoichiometric. A learned potential (PET-OMat) chose its cut and starting positions, from which r²SCAN relaxed it, with its middle held. A reconstruction may have been missed, and no other thickness was tried.", "The values leave out spin–orbit coupling.", "The remaining notes are on the crystal's structure and ground state.", "Without a U, r²SCAN can turn an insulating oxide or halide with moments into a metal.", "r²SCAN can give a metal moments that are too large, or that the real one lacks, and can choose the wrong order."], "caution": "Some of these results are doubtful; see the notes after them.", "structure": {"cell": {"a": 5.321, "c": 17.403}, "sites": [["Sr", "2a", 0, 0, 0], ["Sr", "8g", 0, 0.5, 0.1513], ["Bi", "2b", 0, 0, 0.5], ["Ni", "4e", 0, 0, 0.2482], ["O", "4c", 0, 0.5, 0], ["O", "4e", 0, 0, 0.1382], ["O", "4e", 0, 0, 0.3706], ["O", "8f", 0.25, 0.25, 0.25]], "relaxed_in": "r²SCAN", "starting_structure": "a calculated one from the Materials Project", "slab": {"atoms": 54, "thickness_A": 15.3, "surface_cell": {"a": 5.32, "b": 9.48, "gamma": 106.3}}}, "values": {"mean_surface_energy_J_per_m2": null, "work_function_eV": [4.22, 3.46], "mean_tensile_surface_stress_averaged_over_directions_N_per_m": 0.4, "outer_atoms_move_out_from_slab_middle_A": [{"Sr": -0.1}, {"Ni": -0.33}], "moment_within_spheres_of_topmost_atoms_μB": [{"Ni": 0.08}, {"Ni": 1.18}], "their_moment_within_spheres_in_the_crystal_μB": [{"Ni": 0.66}, {"Ni": 0.66}]}, "ground_state": {"method": "r²SCAN", "program": "dft", "energy_above_hull_meV_per_atom": 49, "magnetic_order": "ferromagnetic"}, "notes_on_the_results": {"notes": ["Relaxed in a learned potential, the crystal would itself distort in this face's cell. That may have lowered the surface energy by up to 0.19 J/m², so it isn't given as a value. The slab's free planes may have distorted too, so its other values are less sure.", "In r²SCAN+U (U = 2.4 eV on Ni) the crystal is a metal. Here it's relaxed and cut without the U, which our slabs keep only for closed shells, or for magnets with a clear gap. The slab's d or f electrons may still have settled in other orbitals than the crystal's, which isn't checked directly."]}, "run_times": {"this_property": ["The learned potential PET-OMat, first guess at the structure, which DFT may not use (18 atoms): 8 s on 4 vCPUs (AMD EPYC).", "The learned potential PET-OMat, screening and relaxations of candidate slabs, 4 runs: from 55 s (at most 96 atoms, 1 face) to 5.3 min (at most 96 atoms, 12 faces) on 16 vCPUs, summing to 9.2 min.", "r²SCAN relaxation in a fixed cell, 4 runs (spin-polarised, cell with vacuum): from 2.1 min (36 atoms, 49 k-points, 7 steps) to 8.4 min (54 atoms, 21 k-points, 10 steps) on 16 vCPUs (Intel Xeon), summing to 23 min.", "r²SCAN single point, 7 runs (spin-polarised): from 1.7 min (18 atoms, 968 k-points) to 13 min (54 atoms, 55 k-points, cell with vacuum) on 16 vCPUs (Intel Xeon), summing to 43 min.", "Together these used 20 vCPU-hours.", "These runs were for 4 cuts of its faces together."]}}